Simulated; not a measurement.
{"formula": "Y8GeP3Te3", "space_group": "R-3m", "property": "orbital make-up of the electronic states", "method": {"name": "r²SCAN+rVV10, with Löwdin's projections of the states", "program": "our DFT code", "known_error": "In our tests on 61 crystals, our DFT code and VASP agreed within 0.05 eV on a centre and 1 point on a share nine times in ten, but another choice of orbitals often changes a share by 10 to 60% of itself, and typically moves a centre by 0.1 eV, or by 0.3 for an early metal's d and 0.7 for a metal's p."}, "notes": ["Our DFT code projects the states on free atoms' orbitals, made orthogonal by Löwdin's method, and our own script averages over energy, so counts and shares are approximate.", "A shell's centre is the mean energy of the middle 80% of its filled states, over all its element's atoms, and its marks are the means around their 10% and 90% points. Its count includes its share of the bonds, so a formally empty shell has one too.", "Energies are from the Fermi level, and states are counted down to −17 eV. A shell may have gaps between its marks, so its centre is a mean and needn't be a level. Weight in a distant band can pull a mark far out, and the centre too.", "Densities of states are of both spins, and are converged to about 5%, except beside narrow peaks and in dips. Those at the Fermi level are averaged over about 0.1 eV, so beside a steep edge they take in its tail.", "The rest of the states lies in shells that aren't named, such as most elements' outer s, or in no orbital, as between the atoms. Most metals' empty p shells aren't projected on, so their neighbours' counts and shares take in part of that weight.", "The d shell of Y is wide enough to take in part of the neighbours' states, so its weight in the filled states and at the Fermi level can be too high.", "These states are calculated without spin–orbit coupling, which would split Te 5p."], "structure": {"cell": {"a": 8.208, "c": 20.834}, "sites": [["Y", "6c", 0, 0, 0.2631], ["Y", "18h", 0.1635, 0.8365, 0.5935], ["Ge", "3a", 0, 0, 0], ["P", "9e", 0.5, 0, 0], ["Te", "9d", 0.5, 0, 0.5]], "relaxed_in": "r²SCAN+rVV10", "starting_structure": "a calculated one from the Alexandria database"}, "values": {"filled_shells": {"Y 4d": {"electrons_per_atom": 2.1, "centre_eV": null, "lower_mark_eV": null, "upper_mark_eV": -0.4}, "Ge 4s": {"electrons_per_atom": 1.4, "centre_eV": -8.28, "lower_mark_eV": -8.3, "upper_mark_eV": -7.0}, "Ge 4p": {"electrons_per_atom": 3.3, "centre_eV": -1.79, "lower_mark_eV": -3.5, "upper_mark_eV": -1.4}, "P 3p": {"electrons_per_atom": 4.0, "centre_eV": -3.28, "lower_mark_eV": -4.5, "upper_mark_eV": -2.5}, "Te 5s": {"electrons_per_atom": 1.6, "centre_eV": -12.35, "lower_mark_eV": -12.7, "upper_mark_eV": -11.7}, "Te 5p": {"electrons_per_atom": 4.5, "centre_eV": -3.97, "lower_mark_eV": -5.1, "upper_mark_eV": -2.6}}, "states_at_the_fermi_level_per_eV_per_atom": 0.42, "mean_states_per_eV_per_atom_in_ranges_from_the_fermi_level": {"−1.5 to 0 eV": 0.28, "−0.3 to 0 eV": 0.32, "0 to 0.3 eV": 0.44, "0 to 1.5 eV": 0.5}, "shares_at_the_fermi_level_percent": {"Y 4d": 86, "Te 5p": 4, "P 3p": 3, "Ge 4p": 1, "the rest": 6}, "states_at_the_fermi_level_per_eV_per_atom_of_its_element": {"Y 4d": 0.68, "Ge 4s": 0.005, "Ge 4p": 0.051, "P 3p": 0.061, "Te 5s": 0.003, "Te 5p": 0.082}}, "ground_state": {"method": "r²SCAN+rVV10", "program": "our DFT code", "energy_above_hull_meV_per_atom": 69, "magnetic_order": "none"}, "notes_on_the_results": {"notes": ["Part of Y 4d lies far down, among the s bands, which pull its lower mark down to −8.3 eV, and can pull its centre too, which comes out at −2.87 eV, so neither is given as a value.", "Within 1.5 eV of the Fermi level the density of states, per eV and atom and averaged over about 0.1 eV, is highest (0.89) at the lower end of that range. Unaveraged, it is under 0.002, as in a gap or a very light band, from about −1.37 to −1.07 eV."]}, "run_times": {"this_property": ["Our DFT code, r²SCAN+rVV10 single point with density of states (15 atoms, 6×6×6 k-mesh, 10×10×10 k-mesh for the density of states): 47 s on 16 vCPUs (AMD EPYC)."]}}